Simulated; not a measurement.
{"formula": "LaCoNiSi2", "space_group": "I-4m2", "property": "electric field gradients and quadrupole couplings", "method": {"name": "r²SCAN", "program": "our DFT code", "known_error": "In our tests on 74 crystals, none a known magnet or with a U, 83 quadrupole couplings lay typically 10% from the measured ones, but small ones can be far off, and in four salts with nearly degenerate d orbitals Fe's Mössbauer splittings were mostly 1.6 to 3 times too large."}, "notes": ["The gradients are for atoms at rest. Vzz is the tensor's principal value of largest size. A coupling is the size of eQVzz/h, for the isotope's tabulated quadrupole moment Q (Stone, IAEA, INDC(NDS)-0833, 2021).", "The gradient at Ni is less sure than the known error says. In our repeats of gradients over 0.3 × 10²¹ V/m² that passed our other checks, our DFT code's and VASP's sizes differed by over a quarter at 17 of 48 sites of Ni and 12 of 44 of Ir, against 4% of all others.", "The gradients are those of the magnetic state, whose order, uneven filling of the orbitals or slight distortion can give a site a gradient or an asymmetry that the structure's symmetry forbids. Where it makes a site's atoms differ, the largest is given. An NQR line leaves out the hyperfine field of that order, which would split it.", "The remaining notes are on the crystal's structure and ground state.", "r²SCAN can give a metal moments that are too large, or that the real one lacks, and can choose the wrong order."], "caution": "Some of these results are doubtful; see the notes after them.", "values": {"sites": {"La": {"Vzz_1e21_V_per_m2": -2.96, "asymmetry": 0.0, "isotope": "139La", "quadrupole_coupling_size_MHz": 14.8, "highest_NQR_line_MHz": 3.16}, "Co": {"Vzz_1e21_V_per_m2": -3.5, "asymmetry": 0.0, "Vzz_axis": "along c", "isotope": "59Co", "quadrupole_coupling_size_MHz": 35.6, "highest_NQR_line_MHz": 7.62}, "Ni": {"Vzz_1e21_V_per_m2": -2.81, "asymmetry": 0.0, "isotope": "61Ni", "quadrupole_coupling_size_MHz": 11.0, "highest_NQR_line_MHz": 5.5}, "Si": {"Vzz_1e21_V_per_m2": 3.28, "asymmetry": 0.07}}}, "structure": {"cell": {"a": 4.078, "c": 9.798}, "sites": [["La", "2a", 0, 0, 0], ["Co", "2c", 0, 0.5, 0.25], ["Ni", "2d", 0, 0.5, 0.75], ["Si", "4e", 0, 0, 0.3646]], "relaxed_in": "r²SCAN", "starting_structure": "a calculated one from the Alexandria database"}, "ground_state": {"method": "r²SCAN", "program": "our DFT code", "energy_above_hull_meV_per_atom": 0, "magnetic_order": "ferromagnetic"}, "notes_on_the_results": {"notes": ["By Löwdin's projections, Co's d orbitals hold 7.87 electrons, and dxy + dx²−y² − (dxz + dyz)/2 − dz² is −0.15, with z along the axis of Vzz. These counts move charge from anions to cations, so they compare only between sites with like neighbours, and to about 0.03 electron. A positive imbalance makes Vzz more positive, but uneven p orbitals, which aren't counted, often outweigh it.", "At La, Ni and Si, a coarser mesh of k-points may change the gradient by up to a quarter, or by 0.04 × 10²¹ V/m² where it is small."]}, "run_times": {"this_property": ["Our DFT code, r²SCAN single point with electric field gradients (5 atoms, 4,800 k-points, spin-polarised): 64 s on 16 vCPUs (AMD EPYC).", "Our DFT code, r²SCAN single point with electric field gradients (5 atoms, 2,304 k-points, spin-polarised): 1.7 min on 4 vCPUs (AMD EPYC).", "Our DFT code, r²SCAN single point (5 atoms, 1,152 k-points, spin-polarised): 88 s on 4 vCPUs (AMD EPYC).", "Together these used 30 vCPU-minutes."]}}